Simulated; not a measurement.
{"formula": "La2Pd3InSn4", "space_group": "P-4m2", "property": "orbital make-up of the electronic states", "method": {"name": "r²SCAN, with Löwdin's projections of the states", "program": "our DFT code", "known_error": "In our tests on 61 crystals, our DFT code and VASP agreed within 0.05 eV on a centre and 1 point on a share nine times in ten, but another choice of orbitals often changes a share by 10 to 60% of itself, and typically moves a centre by 0.1 eV, or by 0.3 for an early metal's d and 0.7 for a metal's p."}, "notes": ["Our DFT code projects the states on free atoms' orbitals, made orthogonal by Löwdin's method, and our own script averages over energy, so counts and shares are approximate.", "A shell's centre is the mean energy of the middle 80% of its filled states, over all its element's atoms, and its marks are the means around their 10% and 90% points. Its count includes its share of the bonds, so a formally empty shell has one too.", "Energies are from the Fermi level, and states are counted down to −12 eV, or −17 for La 5d, In 5s, In 5p, Sn 5s and Sn 5p. A shell may have gaps between its marks, so its centre is a mean and needn't be a level. Weight in a distant band can pull a mark far out, and the centre too.", "Densities of states are of both spins, and are converged to about 5%, except beside narrow peaks and in dips. Those at the Fermi level are averaged over about 0.1 eV, so beside a steep edge they take in its tail.", "The rest of the states lies in shells that aren't named, such as most elements' outer s, or in no orbital, as between the atoms. Most metals' empty p shells aren't projected on, so their neighbours' counts and shares take in part of that weight.", "The d shell of La is wide enough to take in part of the neighbours' states, so its weight in the filled states and at the Fermi level can be too high.", "The f shell of La is empty in the free atom, so its count is mixed in from other states, and its weight in the filled states and at the Fermi level depends much on the projection.", "These states are calculated without spin–orbit coupling, which would split In 5p and Sn 5p."], "values": {"filled_shells": {"La 5d": {"electrons_per_atom": 2.1, "centre_eV": -2.27, "lower_mark_eV": -6.8, "upper_mark_eV": -0.4}, "La 4f": {"electrons_per_atom": 0.2, "centre_eV": -1.55, "lower_mark_eV": -4.5, "upper_mark_eV": -0.2}, "Pd 4d": {"electrons_per_atom": 9.3, "centre_eV": -3.38, "lower_mark_eV": -4.7, "upper_mark_eV": -1.9}, "In 5s": {"electrons_per_atom": 1.0, "centre_eV": -6.63, "lower_mark_eV": -9.5, "upper_mark_eV": -2.4}, "In 5p": {"electrons_per_atom": 2.1, "centre_eV": -3.83, "lower_mark_eV": -8.3, "upper_mark_eV": -1.0}, "Sn 5s": {"electrons_per_atom": 1.3, "centre_eV": -7.81, "lower_mark_eV": -9.7, "upper_mark_eV": -2.7}, "Sn 5p": {"electrons_per_atom": 2.7, "centre_eV": -3.03, "lower_mark_eV": -6.2, "upper_mark_eV": -0.7}}, "states_at_the_fermi_level_per_eV_per_atom": 0.36, "mean_states_per_eV_per_atom_in_ranges_from_the_fermi_level": {"−1.5 to 0 eV": 0.51, "−0.3 to 0 eV": 0.37, "0 to 0.3 eV": 0.4, "0 to 1.5 eV": 0.48}, "shares_at_the_fermi_level_percent": {"Sn 5p": 33, "La 5d": 30, "Pd 4d": 16, "La 4f": 6, "Sn 5s": 5, "In 5p": 4, "In 5s": 1, "the rest": 6}, "states_at_the_fermi_level_per_eV_per_atom_of_its_element": {"La 5d": 0.53, "La 4f": 0.1, "Pd 4d": 0.19, "In 5s": 0.039, "In 5p": 0.14, "Sn 5s": 0.041, "Sn 5p": 0.3}}, "structure": {"cell": {"a": 4.539, "c": 11.472}, "sites": [["La", "2g", 0, 0.5, 0.2583], ["Pd", "1a", 0, 0, 0], ["Pd", "2g", 0, 0.5, 0.6266], ["In", "1b", 0.5, 0.5, 0], ["Sn", "1c", 0.5, 0.5, 0.5], ["Sn", "1d", 0, 0, 0.5], ["Sn", "2g", 0, 0.5, 0.8532]], "relaxed_in": "r²SCAN", "starting_structure": "a calculated one from the Alexandria database"}, "ground_state": {"method": "r²SCAN", "program": "our DFT code", "energy_above_hull_meV_per_atom": 27, "magnetic_order": "none"}, "notes_on_the_results": {"notes": ["Within 1.5 eV of the Fermi level the density of states, per eV and atom and averaged over about 0.1 eV, is highest (1.63) at the upper end of that range. Within 1.5 eV of the Fermi level it is lowest (0.23) at +0.85 eV."]}, "run_times": {"this_property": ["Our DFT code, r²SCAN single point with density of states (10 atoms, 192 k-points, 1,350-point k-mesh for the density of states): 37 s on 16 vCPUs (AMD EPYC)."]}}